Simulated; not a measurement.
{"formula": "Gd3Ga5O12", "space_group": "Ia-3d", "property": "the elastic constants, and the bulk, shear and Young's moduli", "method": {"name": "small strains, starting from the crystal as relaxed in revPBE", "program": "our DFT code", "run_in": "revPBE", "as_run": ["Our DFT code strained the relaxed crystal, in revPBE."], "in_general": "The cell is strained slightly along each independent direction, its atoms are relaxed, and the elastic constants are read from the stresses, in the ground state's own method and magnetic order. The moduli are Hill's means for a dense polycrystal at 0 K. They say how a perfect crystal gives at first, and nothing of when it yields or breaks. Our DFT code, VASP or ABINIT gives the forces and stresses, and our own scripts fit the constants to them. Outside our DFT code they also relax the atoms, and they correct VASP's stress for its cutoff."}, "notes": ["Our DFT code strained the relaxed crystal, in revPBE."], "values": {"bulk_modulus_in_GPa": 141, "shear_modulus_in_GPa": 74, "Young's_modulus_in_GPa": 188}, "structure": {"cell": {"a": 12.596}, "sites": [["Gd", "24c", 0.125, 0, 0.25], ["Ga", "16a", 0, 0, 0], ["Ga", "24d", 0.375, 0, 0.25], ["O", "96h", 0.0276, 0.0537, 0.6501]], "relaxed_in": "revPBE", "starting_structure": "a measured one from the Crystallography Open Database"}, "notes_on_the_results": {"notes": ["Elastic constants in GPa (atoms relaxed under strains of about 1%, averaged over magnetic domains): C₁₁ = 231, C₁₂ = 95.7, C₄₄ = 78.0.", "A polycrystal, by Hill's mean: bulk modulus 141 GPa, shear modulus 73.6 GPa, Young's modulus 188 GPa, Poisson's ratio 0.28."]}, "run_times": {"this_calculation": ["Our DFT code, revPBE relaxation in a fixed cell for the elastic constants, 5 runs (80 atoms, 3×3×3 k-mesh, spin-polarised): from 6.3 min (3 steps) to 23 min (5 steps) on 16 vCPUs, summing to 84 min."]}}